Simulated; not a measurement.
{"formula": "Sc11Nb3O24", "space_group": "P1", "property": "band gap", "method": {"name": "HSE06, without phonons or spin–orbit coupling, but for the values that name the coupling", "program": "dft"}, "notes": ["Coordinates of k are in the reciprocal axes of the conventional cell."], "values": {"band_gap_eV": 4.52, "gap_type": "indirect, but nearly direct", "valence_top_at": "zone-boundary point k = (−0.5, 0.5, 0.5)", "conduction_bottom_at": "zone-boundary point k = (0, 0.5, 0)", "least_direct_gap_eV": 4.54, "least_direct_gap_at": "Γ", "band_gap_with_spin_orbit_eV": 4.52}, "structure": {"cell": {"a": 6.071, "b": 6.115, "c": 23.563, "alpha": 92.93, "beta": 92.93, "gamma": 99.26}, "sites": [["Sc", "1a", 0, 0, 0], ["Sc", "1a", 0.0055, 0.8263, 0.1546], ["Sc", "1a", 0.0232, 0.6618, 0.3032], ["Sc", "1a", 0.0427, 0.3941, 0.5692], ["Sc", "1a", 0.0479, 0.1536, 0.8674], ["Sc", "1a", 0.2276, 0.7498, 0.687], ["Sc", "1a", 0.234, 0.5146, 0.9823], ["Sc", "1a", 0.2733, 0.8998, 0.5533], ["Sc", "1a", 0.2733, 0.4138, 0.1175], ["Sc", "1a", 0.3013, 0.6387, 0.8267], ["Sc", "1a", 0.477, 0.0064, 0.9364], ["Sc", "1a", 0.4869, 0.7766, 0.2312], ["Sc", "1a", 0.5118, 0.5088, 0.4986], ["Sc", "1a", 0.5145, 0.1569, 0.8043], ["Sc", "1a", 0.5517, 0.6571, 0.3664], ["Sc", "1a", 0.7315, 0.2608, 0.1857], ["Sc", "1a", 0.7381, 0.0229, 0.4815], ["Sc", "1a", 0.7719, 0.4114, 0.0548], ["Sc", "1a", 0.8048, 0.1451, 0.326], ["Sc", "1a", 0.8108, 0.91, 0.6149], ["Sc", "1a", 0.9805, 0.5099, 0.4354], ["Sc", "1a", 0.9827, 0.2716, 0.7312], ["Nb", "1a", 0.2561, 0.2452, 0.2491], ["Nb", "1a", 0.2724, 0.0849, 0.404], ["Nb", "1a", 0.5113, 0.3189, 0.6517], ["Nb", "1a", 0.5437, 0.8928, 0.0755], ["Nb", "1a", 0.7535, 0.7491, 0.7492], ["Nb", "1a", 0.7675, 0.5817, 0.9041], ["O", "1a", 0.0245, 0.6197, 0.7584], ["O", "1a", 0.0499, 0.5076, 0.8791], ["O", "1a", 0.0536, 0.7042, 0.608], ["O", "1a", 0.0845, 0.3039, 0.0453], ["O", "1a", 0.1282, 0.1694, 0.172], ["O", "1a", 0.1532, 0.1177, 0.3217], ["O", "1a", 0.1628, 0.7614, 0.3865], ["O", "1a", 0.1593, 0.8335, 0.2342], ["O", "1a", 0.1938, 0.6028, 0.5061], ["O", "1a", 0.2252, 0.2024, 0.946], ["O", "1a", 0.2327, 0.407, 0.6796], ["O", "1a", 0.2357, 0.3003, 0.7982], ["O", "1a", 0.2945, 0.865, 0.0103], ["O", "1a", 0.2966, 0.9541, 0.8564], ["O", "1a", 0.3054, 0.7625, 0.1238], ["O", "1a", 0.3386, 0.536, 0.2941], ["O", "1a", 0.3734, 0.4078, 0.4135], ["O", "1a", 0.388, 0.0683, 0.4811], ["O", "1a", 0.4028, 0.0089, 0.6422], ["O", "1a", 0.4027, 0.3687, 0.5769], ["O", "1a", 0.4438, 0.8414, 0.7572], ["O", "1a", 0.4663, 0.6496, 0.9218], ["O", "1a", 0.4731, 0.4564, 0.1962], ["O", "1a", 0.4883, 0.555, 0.0481], ["O", "1a", 0.5304, 0.1952, 0.1043], ["O", "1a", 0.5327, 0.1291, 0.2585], ["O", "1a", 0.5559, 0.0115, 0.3788], ["O", "1a", 0.5919, 0.8156, 0.5481], ["O", "1a", 0.6299, 0.6677, 0.6707], ["O", "1a", 0.6456, 0.3273, 0.7331], ["O", "1a", 0.6525, 0.6142, 0.822], ["O", "1a", 0.6539, 0.2591, 0.8876], ["O", "1a", 0.6823, 0.0989, 0.0081], ["O", "1a", 0.6976, 0.9175, 0.1693], ["O", "1a", 0.7291, 0.71, 0.446], ["O", "1a", 0.7413, 0.8057, 0.296], ["O", "1a", 0.791, 0.3635, 0.505], ["O", "1a", 0.8019, 0.4606, 0.3561], ["O", "1a", 0.8102, 0.2613, 0.632], ["O", "1a", 0.8316, 0.0376, 0.7946], ["O", "1a", 0.852, 0.8461, 0.0719], ["O", "1a", 0.8632, 0.9067, 0.9145], ["O", "1a", 0.8897, 0.568, 0.9808], ["O", "1a", 0.9134, 0.488, 0.1365], ["O", "1a", 0.9455, 0.3479, 0.2563], ["O", "1a", 0.9725, 0.1528, 0.421], ["O", "1a", 0.9734, 0.9499, 0.6994], ["O", "1a", 0.998, 0.0534, 0.5482]], "relaxed_in": "r²SCAN", "starting_structure": "a calculated one from the Materials Project"}, "ground_state": {"method": "r²SCAN", "program": "dft", "energy_above_hull_meV_per_atom": 12, "band_gap_eV": 3.47, "magnetic_order": "none"}, "notes_on_the_results": {"notes": ["Spin–orbit coupling doesn't change the gap in r²SCAN on this structure, and so is taken not to change HSE06's."], "on_the_method": {"known_error": "In our tests on 35 oxides of early transition metals to which it gave over 4 eV, HSE06's gap was always wider than the measured one, mostly an edge of absorption, by 1.0 eV on average."}}, "run_times": {"this_property": ["HSE06 single point with band energies (76 atoms, 9 k-points, bands at 7 k-points): 1.8 min on 32 vCPUs (AMD EPYC).", "r²SCAN+SOC single point with band energies (76 atoms, 16 k-points, with a search for the band edges over many further k-points): 16 min on 16 vCPUs (AMD EPYC).", "Together these used 5.2 vCPU-hours.", "Of these, the runs added for a study of the band edges with spin–orbit coupling (methods run: r²SCAN+SOC) used 4.2 vCPU-hours.", "A calculation may also rest on runs that weren't added for it."]}}